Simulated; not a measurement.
{"formula": "In3SnBi2", "space_group": "C2/c", "property": "plasma frequency and Fermi velocity", "method": {"name": "r²SCAN+rVV10", "program": "The DFT code and BoltzTraP2 26.3.1", "known_error": "In our tests on 28 metals, its plasma frequencies missed the measured ones by 13% in the median and were mostly too high, most of all in the magnets Fe and FeSn, at 1.7 and 2.6 times the measured."}, "notes": ["BoltzTraP2 interpolated the bands from 10940 irreducible k-points. The sums over the Fermi surface are at 300 K, without spin–orbit coupling. The plasma frequency is Drude's, unscreened. All electrons are taken to have one mean free path λ, which isn't calculated. Correlations that make electrons heavier are left out."], "caution": "The crystal's structure or ground state is in some doubt; see the notes after the results.", "structure": {"cell": {"a": 7.052, "b": 9.931, "c": 9.964, "beta": 93.53}, "sites": [["In", "4e", 0, 0.1361, 0.25], ["In", "8f", 0.2274, 0.3984, 0.032], ["Sn", "4e", 0, 0.532, 0.25], ["Bi", "8f", 0.1655, 0.1704, 0.6205]], "relaxed_in": "r²SCAN+rVV10", "starting_structure": "a calculated one from the Alexandria database"}, "values": {"plasma_frequency_eV": 5.02, "rms_fermi_velocity_1e5_m_per_s": 7.83, "resistivity_times_mean_free_path_1e-16_ohm_m2": 16.4, "lowest_plasma_frequency_eV": 4.42, "highest_plasma_frequency_eV": 5.33, "resistivity_times_mean_free_path_along_best_axis_1e-16_ohm_m2": 14.8, "resistivity_times_mean_free_path_along_worst_axis_1e-16_ohm_m2": 20.2}, "ground_state": {"method": "r²SCAN+rVV10", "program": "dft", "energy_above_hull_meV_per_atom": 109, "magnetic_order": "none"}, "notes_on_the_results": {"notes": ["The plasma frequency is 5.33 eV along b, 5.25 at 4° from the normal to the bc plane and 4.42 at 4° from c, with a root mean square of 5.02. On their own k-mesh, these sums have 0.46 states per eV and atom at the Fermi level.", "The resistivity times λ is 14.8 × 10⁻¹⁶ Ω m² along b, 15.2 at 2° from the normal to the bc plane and 20.2 at 2° from c, with a harmonic mean of 16.4.", "The remaining notes are on the crystal's structure and ground state.", "The crystal's relaxation moved far from the starting structure."]}, "run_times": {"this_property": ["r²SCAN+rVV10 single point with band energies, 18 runs (12 atoms, 128 k-points): from 19 s (bands at 74 k-points) to 2.3 min (bands at 1,823 k-points) on 16 vCPUs (Intel Xeon), summing to 22 min.", "BoltzTraP2, band interpolation and Boltzmann transport, 4 runs (12 atoms): from 3 s (9 bands, 74 irreducible k-points) to 11 s (9 bands, 1,340 irreducible k-points) on 4 vCPUs (AMD EPYC), summing to 24 s.", "BoltzTraP2, band interpolation and Boltzmann transport, 2 runs (12 atoms, 9 bands): 30 s (3,794 irreducible k-points) and 5.2 min (10,940 irreducible k-points) on 32 vCPUs (AMD EPYC).", "Together these used 9.0 vCPU-hours."]}}